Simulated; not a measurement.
{"series": "A molecule breaks one of a surface atom's bonds (the proton's relay: none; the surface: Si₀.₅Ge₀.₅(100)-(2×1), with one Cl on each dimer atom; the site: 5; the bond: to *Si (a back bond); the atom's end groups: Cl; the atom's bonds to the solid: 3)", "what_changes": "the etchant", "about": "These values are gathered from the members' own records, and the series may have further members that aren't given here. A pair of members is compared in the methods that have both. The methods disagree on it if two put it in opposite orders, each by more than any stated margin, and it's otherwise too close to tell if one is within that margin. Signs are counted likewise. A percentage is null where the mean size is within the margin. Agreement between methods doesn't show that they're right.", "quantities": [{"quantity": "the adsorption energy, in eV", "methods_and_checks": ["Plane-wave PAW DFT on slabs in VASP 6.6.1, with no zero-point terms. A learned potential proposed the structures, r²SCAN+rVV10 converged them, and any other method is a single point on those. Where 17 saddles from the same search were set against experiments, mostly for small molecules on silicon and metals, r²SCAN+rVV10's energy from the gas was off by 0.38 eV on average (70% of their mean size), and too low in 16. Against seven measured activation energies of eliminations from silanes, halodisilanes and germanes in the gas, r²SCAN+rVV10 with zero-point terms was off by 0.18 eV on average (8%), and missed our mark on the changes between like reactions (0.28 eV off, or about 100% of their mean size). On those molecules ωB97M-V (7%) and CCSD(T) (5%) met our marks. The highest step of one atom's removal didn't predict the measured activation energies of eight whole etches of Si and SiO₂, and missed our mark. Three of those, all by halogens or their atoms, had a stage for which no path to a stable product was found, and the other five were off by 0.8 eV on average (about 80%). These checks, and any counts of repeated searches, are from calculations in our DFT code, another code. The quickest 26 of 28 steps that were searched afresh in both codes had the same sort of outcome, though in one a search found only a part of the path. Their r²SCAN+rVV10 barriers and other energies differed by a mean 0.018 eV (under 2%), and by at most 0.05 eV but for two reaction energies (0.13 and 0.28 eV), whose searches probably found different products. The other 2 weren't compared. RPBE has no dispersion term, so can put a state that dispersion binds, as it does a large adsorbed molecule, far too high. The methods' agreement is therefore also counted without it."], "members": [{"member": "Cl₂", "note": "Its own record lists a doubt. A search for the etchant's first reaction there has a record of its own.", "r²SCAN+rVV10": -0.2, "HSE06-D3(BJ)": -0.2, "rev-vdW-DF2": -0.2, "RPBE": 0.12}, {"member": "HCl", "note": "Its own record lists a doubt.", "r²SCAN+rVV10": -0.17, "HSE06-D3(BJ)": -0.17, "rev-vdW-DF2": -0.15, "RPBE": 0.07}], "agreement": {"margin": 0.03, "all methods but RPBE": {"on_each_member's_sign": {"agree": 2, "disagree": 0}, "on_each_pair's_order": {"agree": 0, "disagree": 0, "too_close_to_tell": 1}}, "all methods": {"on_each_member's_sign": {"agree": 0, "disagree": 2}, "on_each_pair's_order": {"agree": 0, "disagree": 1}}, "HSE06-D3(BJ) against r²SCAN+rVV10": {"on_each_member's_sign": {"agree": 2, "disagree": 0}, "on_each_pair's_order": {"agree": 0, "disagree": 0, "too_close_to_tell": 1}, "mean_difference": 0.0, "mean_absolute_difference_as_percent_of_the_mean_size": 0.0, "mean_absolute_difference_in_changes_between_members_as_percent_of_their_mean_size": null}, "rev-vdW-DF2 against r²SCAN+rVV10": {"on_each_member's_sign": {"agree": 2, "disagree": 0}, "on_each_pair's_order": {"agree": 0, "disagree": 0, "too_close_to_tell": 1}, "mean_difference": 0.01, "mean_absolute_difference_as_percent_of_the_mean_size": 5.4, "mean_absolute_difference_in_changes_between_members_as_percent_of_their_mean_size": null}, "RPBE against r²SCAN+rVV10": {"on_each_member's_sign": {"agree": 0, "disagree": 2}, "on_each_pair's_order": {"agree": 0, "disagree": 0, "too_close_to_tell": 1}, "mean_difference": 0.28, "mean_absolute_difference_as_percent_of_the_mean_size": 151.4, "mean_absolute_difference_in_changes_between_members_as_percent_of_their_mean_size": null}}}, {"quantity": "the reaction energy, in eV", "methods_and_checks": ["Plane-wave PAW DFT on slabs in VASP 6.6.1, with no zero-point terms. A learned potential proposed the structures, r²SCAN+rVV10 converged them, and any other method is a single point on those. Where 17 saddles from the same search were set against experiments, mostly for small molecules on silicon and metals, r²SCAN+rVV10's energy from the gas was off by 0.38 eV on average (70% of their mean size), and too low in 16. Against seven measured activation energies of eliminations from silanes, halodisilanes and germanes in the gas, r²SCAN+rVV10 with zero-point terms was off by 0.18 eV on average (8%), and missed our mark on the changes between like reactions (0.28 eV off, or about 100% of their mean size). On those molecules ωB97M-V (7%) and CCSD(T) (5%) met our marks. The highest step of one atom's removal didn't predict the measured activation energies of eight whole etches of Si and SiO₂, and missed our mark. Three of those, all by halogens or their atoms, had a stage for which no path to a stable product was found, and the other five were off by 0.8 eV on average (about 80%). These checks, and any counts of repeated searches, are from calculations in our DFT code, another code. The quickest 26 of 28 steps that were searched afresh in both codes had the same sort of outcome, though in one a search found only a part of the path. Their r²SCAN+rVV10 barriers and other energies differed by a mean 0.018 eV (under 2%), and by at most 0.05 eV but for two reaction energies (0.13 and 0.28 eV), whose searches probably found different products. The other 2 weren't compared. RPBE has no dispersion term, so can put a state that dispersion binds, as it does a large adsorbed molecule, far too high. The methods' agreement is therefore also counted without it."], "members": [{"member": "Cl₂", "note": "Its own record lists a doubt. A search for the etchant's first reaction there has a record of its own.", "r²SCAN+rVV10": -1.64, "HSE06-D3(BJ)": -1.47, "rev-vdW-DF2": -1.6, "RPBE": -0.21}, {"member": "HCl", "note": "Its own record lists a doubt.", "r²SCAN+rVV10": 0.25, "HSE06-D3(BJ)": 0.35, "rev-vdW-DF2": 0.22, "RPBE": 1.02}], "agreement": {"margin": 0.03, "all methods but RPBE": {"on_each_member's_sign": {"agree": 2, "disagree": 0}, "on_each_pair's_order": {"agree": 1, "disagree": 0}}, "all methods": {"on_each_member's_sign": {"agree": 2, "disagree": 0}, "on_each_pair's_order": {"agree": 1, "disagree": 0}}, "HSE06-D3(BJ) against r²SCAN+rVV10": {"on_each_member's_sign": {"agree": 2, "disagree": 0}, "on_each_pair's_order": {"agree": 1, "disagree": 0}, "mean_difference": 0.135, "mean_absolute_difference_as_percent_of_the_mean_size": 14.3, "mean_absolute_difference_in_changes_between_members_as_percent_of_their_mean_size": 3.7}, "rev-vdW-DF2 against r²SCAN+rVV10": {"on_each_member's_sign": {"agree": 2, "disagree": 0}, "on_each_pair's_order": {"agree": 1, "disagree": 0}, "mean_difference": 0.005, "mean_absolute_difference_as_percent_of_the_mean_size": 3.7, "mean_absolute_difference_in_changes_between_members_as_percent_of_their_mean_size": 3.7}, "RPBE against r²SCAN+rVV10": {"on_each_member's_sign": {"agree": 2, "disagree": 0}, "on_each_pair's_order": {"agree": 1, "disagree": 0}, "mean_difference": 1.1, "mean_absolute_difference_as_percent_of_the_mean_size": 116.4, "mean_absolute_difference_in_changes_between_members_as_percent_of_their_mean_size": 34.9}}}]}